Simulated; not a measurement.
{"step": "CHC(O)CHC(O)O* + O* → CC(O)CHC(O)O* + OH*", "face": "Pt(111)", "about": "Part of a network of reactions for the thermal atomic layer deposition of Pt on itself. The slab was cut from the crystal at rev-vdW-DF2's lattice (a = 3.954 Å), and is 6.8 Å thick, with its lowest 50% of atoms held. In rev-vdW-DF2's tests of this slab with Cl, CO and an adatom, a finer k-mesh than the energies' moved an energy of adsorption by up to 0.02 eV (1.5%), a wider cell (where the site was the same) by 0.03 eV (1.7%), and more held layers by 0.04 eV (2.7%), where the percentages are of those energies' mean size.", "method": "Plane-wave PAW DFT in our DFT code. rev-vdW-DF2 made the structures and vibrations, from starts that learned potentials proposed, and r²SCAN+rVV10, optB88-vdW and RPBE are single points on those structures. optB88-vdW is close kin to rev-vdW-DF2, so their agreement shows little, and RPBE has no dispersion, so it binds large fragments too weakly. A star marks what is adsorbed. Each fragment is alone in its cell on a clean face, where a film that grows is crowded and rough. Energies are electronic, with no zero-point energy unless they say so. The slab is Pt76, with its lowest 38 atoms held, in a cell of 1.29 nm² by 25 Å, with a dipole correction. Its k-mesh is 2×2 shifted for structures and 3×3 shifted for energies, which are extrapolated from a Gaussian smearing of 0.2 eV. Each energy had a search for lower electronic states. rev-vdW-DF2's also tested for a magnet, and the other methods have spin only where it found one. Wavenumbers are with the slab held still, so by the reduced mass the stretch of a bond to one of its atoms is too low, by up to about half where that atom is much the lighter. Reactants and products are each at their lowest found, and apart, from runs that aren't among those timed here. Atoms count as bonded within 1.22 times the sum of their covalent radii plus 0.1 Å, and hollows of different stacking aren't told apart.", "search": "The learned potential PET-MAD began 18 scans and 40 guesses with the bonds half made, and refined the lowest, which it also tried at 24 other places. Another learned potential climbed from 32 copies of the lowest tops. DFT tried 2 of the lowest paths, and a lower one may exist. Moves between sites and conformers are taken to be faster than the step. One calculator jumped between all these structures, which is the likely cause of any warning on its trajectory's energy.", "known_errors": ["Against 15 barriers of small molecules on Ru, Rh, Ir and NiAl, derived from measurements (three are those of functionals that match molecular beams, one of them RPBE), the mean absolute error was 0.41 eV (46% of the mean size) in rev-vdW-DF2, 0.50 (55%) in r²SCAN+rVV10, 0.35 (39%) in optB88-vdW and 0.16 (18%) in RPBE. On average rev-vdW-DF2 put the 7 from the gas 0.56 eV (77%) too low, the 5 splittings on the surface 0.29 eV (31%) too low and the 3 recombinations 0.28 eV (22%) too high. In rev-vdW-DF2, 29 differences between them of over 0.2 eV (0.87 on average) were 58% off, and 86% had the right sign. So rev-vdW-DF2 missed our pass mark (0.2 eV and 25%, with differences under 50% off and 85% right in sign). RPBE met it. Trends between faces are barely tested. No measured case had a halogen, a precursor or a large ligand, or was on Mo or a silicide.", "A random 162 steps were searched again on PET-MAD alone, about three times as hard and from another seed. In rev-vdW-DF2 its top was over 0.1 eV lower (about 14% of a typical barrier) in 24, and that much higher in 11. Only 10 of the lower ones were converged saddles that lead to the products, and those were at most 0.5 eV lower.", "As a test of the program alone, VASP made r²SCAN+rVV10 single points on the same structures for 1099 steps of smaller fragments without spin. Its barriers differed from our DFT code's by a mean 0.004 eV (0.6% of their mean size), and by at most 0.03."], "outcome": "The top is a saddle that was converged on DFT's forces, with a negative curvature along its mode. DFT relaxations from its two sides gave the structures before and after it. Those could stop at 0.05 eV/Å, so either may be a shelf and no true minimum.", "top_above_the_reactants_eV": {"rev-vdW-DF2": 1.47, "r²SCAN+rVV10": 1.61, "optB88-vdW": 1.51, "RPBE": 1.46, "range": "0.15 eV, 10% of their mean size (0.14 eV without RPBE)"}, "reaction_energy_eV": {"rev-vdW-DF2": 0.09, "r²SCAN+rVV10": 0.08, "optB88-vdW": 0.14, "RPBE": 0.01, "range": "0.13 eV, of values near zero (0.06 eV without RPBE)", "signs": "too near zero to tell"}, "rates": {"about": "By transition-state theory, at kT/h over the highest in free energy of the top and the two sides, with no tunnelling, diffusion or count of equivalent paths. Where two fragments meet, a constant is per site, and is to be multiplied by both coverages. The adsorbate's atoms vibrate harmonically on a rigid slab, with imaginary modes and those under 50 cm⁻¹ raised to that, which understates the entropy of what is loosely bound.", "°C": [200, 300, 400], "forward": {"rev-vdW-DF2_zero_point_change_to_the_top_eV": -0.16, "rev-vdW-DF2_prefactor_over_the_top_at_300_°C_per_s": "8.7e+12", "log10_rate_constant_per_s": {"rev-vdW-DF2": [-1.1, 1.4, 3.2], "r²SCAN+rVV10": [-2.6, 0.2, 2.1], "optB88-vdW": [-1.5, 1.1, 2.9], "RPBE": [-1.0, 1.5, 3.2], "range": [1.6, 1.3, 1.1], "range_without_RPBE": [1.5, 1.2, 1.1]}}, "backward": {"rev-vdW-DF2_zero_point_change_to_the_top_eV": -0.13, "rev-vdW-DF2_prefactor_over_the_top_at_300_°C_per_s": "3.5e+12", "log10_rate_constant_per_s": {"rev-vdW-DF2": [-0.7, 1.6, 3.3], "r²SCAN+rVV10": [-2.3, 0.3, 2.1], "optB88-vdW": [-0.6, 1.7, 3.4], "RPBE": [-1.5, 1.0, 2.7], "range": [1.7, 1.4, 1.3], "range_without_RPBE": [1.7, 1.4, 1.3]}}}, "in_rev-vdW-DF2": {"apart": {"CHC(O)CHC(O)O*": "C to 2 Pt; C to 1 Pt; O to 1 Pt (×2)", "O*": "O to 3 Pt", "CC(O)CHC(O)O*": "C to 3 Pt; C to 1 Pt; O to 1 Pt (×2)", "OH*": "O to 2 Pt"}, "along_the_path": {"before": {"eV_against_the_top_on_the_structures_mesh": -0.91, "parting_C1–H2_Å": 1.1, "forming_H2–O10_Å": 2.76, "bonded": "C to 2 Pt; C to 1 Pt; O to 1 Pt (×2); O to 3 Pt"}, "top": {"eV_against_the_top_on_the_structures_mesh": 0.0, "parting_C1–H2_Å": 1.36, "forming_H2–O10_Å": 1.25, "bonded": "C to 2 Pt; C to 1 Pt; O to 1 Pt (×2); O to 2 Pt"}, "after": {"eV_against_the_top_on_the_structures_mesh": -1.29, "parting_C1–H2_Å": 2.85, "forming_H2–O10_Å": 0.98, "bonded": "C to 3 Pt; C to 1 Pt; O to 1 Pt (×2); O to 2 Pt"}}, "at_the_top": {"bonds_to_the_slab_Å": {"C1–Pt(s)": [1.99, 2.03], "C5–Pt(s)": [2.11], "O8–Pt(s)": [2.12], "O9–Pt(s)": [2.13], "O10–Pt(s)": [2.03, 2.06]}, "own_bonds_Å": {"C1–H2": 1.36, "C1–C3": 1.49, "C3–O4": 1.21, "C3–C5": 1.53, "C5–C7": 1.49, "C7–O8": 1.29, "C7–O9": 1.29, "H2–O10": 1.25}, "bader_charge_e": -1.24, "bader_charges_e": {"C1": -0.31, "C3": 1.02, "O4": -1.02, "C5": -0.08, "C7": 1.47, "O8": -1.02, "O9": -1.03, "O10": -0.76}, "work_function_eV": {"clean": 5.95, "with_it": 6.39}, "d_band_centre_of_the_bonded_atoms_when_clean_eV": -2.18, "largest_move_of_a_slab_atom_Å": 0.29, "wavenumbers_cm-1": "1495i 56 110 129 174 270 290 303 313 330 347 420 470 505 537 597 652 679 720 846 916 947 1086 1103 1174 1233 1285 1311 1652 3015", "structure_Å": "C1 0.00 0.00 1.53; H2 1.19 -0.63 1.78; C3 -0.74 0.71 2.61; O4 -0.68 0.39 3.78; C5 -1.62 1.87 2.16; H6 -2.61 1.85 2.65; C7 -1.00 3.22 2.15; O8 -1.79 4.25 2.10; O9 0.29 3.33 2.11; O10 2.21 -1.30 1.51; Pt(s) -1.18 -1.03 0.23; Pt(s) 0.82 0.89 -0.04; Pt(s) -1.81 1.79 0.05; Pt(s) -2.01 4.58 0.02; Pt(s) 0.72 3.60 0.05; Pt(s) 1.34 -2.35 0.00; Pt(s) 3.48 -0.47 0.12"}}, "run_times": ["a search for a fragment's poses with the learned potential PET-MAD (85 atoms): 915 s on 16 vCPUs (Intel Xeon).", "a search for a step's saddles with the learned potential PET-MAD (86 atoms): 782 s on 16 vCPUs (AMD EPYC).", "rev-vdW-DF2 search for a saddle and its ends in our DFT code, with the learned potential PET-MAD choosing the steps (86 atoms): 1,671 s on 16 vCPUs (Intel Xeon).", "rev-vdW-DF2 relaxation of a slab in our DFT code (76 atoms): 85 s on 16 vCPUs (Intel Xeon).", "rev-vdW-DF2 single point on a slab in our DFT code, with a search for lower electronic states, 3 runs (76 to 86 atoms): 26 to 1,413 s each on 16 vCPUs (AMD EPYC, Intel Xeon).", "r²SCAN+rVV10 single point on a slab in our DFT code, with a search for lower electronic states, 2 runs (76 to 86 atoms): 201 to 277 s each on 16 vCPUs (AMD EPYC).", "optB88-vdW single point on a slab in our DFT code, with a search for lower electronic states, 2 runs (76 to 86 atoms): 106 to 142 s each on 16 vCPUs (AMD EPYC).", "RPBE single point on a slab in our DFT code, with a search for lower electronic states, 2 runs (76 to 86 atoms): 88 to 145 s each on 16 vCPUs (Intel Xeon).", "searches for saddles and their ends with a learned potential, and not DFT (86 atoms): 19 s on one shared H100.", "rev-vdW-DF2 force constants of an adsorbate by finite differences in our DFT code, 2 runs (86 atoms): 641 to 678 s each on 16 vCPUs (AMD EPYC)."]}